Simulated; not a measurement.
{"material": "amorphous As₃₁Ge₁₂Sb₉Se₄₈", "nominal_atomic_percent": {"As": 31.0, "Ge": 12.0, "Sb": 9.0, "Se": 48.0}, "how_its_cells_were_made": "A learned potential (a NEP) cooled 6 melts of about 100 atoms (starting temperature 1200 K) at 0.7 K/ps, under 0.3 GPa, and another, PET-MAD, annealed them. VASP, in r²SCAN+rVV10 without spin, then relaxed each glass's atoms and volume at 0 K. The melts were cooled under a load, which was chosen to bring six trial glasses near their measured densities. So fast a quench leaves more disorder than a real glass has, and the composition may really crystallise or unmix.", "cell": "Number 2 of 6. One cell's values scatter about the glass's.", "atoms_in_the_cell": {"As": 31, "Ge": 12, "Sb": 9, "Se": 48}, "structure": {"method": "A learned potential's quench, last relaxed in r²SCAN+rVV10 by our DFT code.", "cubic_cell_side_angstrom": 14.354, "positions_angstrom": {"As": [[0.07, 11.69, 0.78], [4.61, 5.98, 11.33], [11.1, 6.17, 4.4], [1.44, 13.45, 7.7], [4.07, 7.03, 8.39], [13.9, 5.66, 9.85], [0.93, 12.31, 11.83], [10.7, 5.2, 11.05], [6.23, 2.25, 4.46], [14.16, 10.4, 12.99], [1.88, 13.08, 14.06], [10.14, 9.83, 10.96], [5.68, 2.96, 13.47], [6.26, 12.46, 9.96], [10.83, 3.38, 9.41], [12.48, 2.15, 10.75], [10.24, 10.67, 13.26], [12.22, 11.85, 12.45], [8.6, 12.51, 12.75], [11.25, 10.81, 6.36], [10.14, 10.54, 4.12], [3.6, 4.19, 12.76], [8.7, 12.52, 10.3], [7.14, 4.8, 12.77], [2.54, 6.94, 10.36], [6.69, 6.51, 0.13], [12.88, 4.15, 8.14], [12.37, 10.49, 2.78], [9.3, 0.49, 9.65], [5.15, 3.68, 6.19], [5.12, 14.04, 11.51]], "Ge": [[6.24, 1.86, 11.36], [12.56, 8.87, 9.01], [4.77, 1.21, 8.45], [9.37, 3.05, 4.18], [4.63, 6.91, 5.11], [6.72, 9.54, 3.64], [13.89, 7.66, 3.36], [2.07, 6.71, 0.5], [1.86, 1.25, 0.9], [4.63, 11.87, 1.88], [13.32, 2.18, 2.95], [10.97, 2.85, 2.29]], "Sb": [[7.05, 9.1, 7.33], [9.66, 4.47, 13.61], [8.83, 13.09, 4.67], [13.7, 3.75, 14.07], [5.15, 8.08, 12.84], [2.82, 13.5, 4.24], [12.32, 0.31, 6.25], [8.03, 8.22, 11.23], [1.4, 10.88, 8.47]], "Se": [[13.95, 2.06, 8.8], [12.3, 8.33, 1.71], [9.43, 12.35, 7.08], [10.02, 1.94, 0.34], [5.16, 13.86, 3.02], [0.02, 0.17, 2.33], [13.24, 11.13, 9.22], [13.45, 5.79, 4.7], [1.8, 7.46, 2.77], [2.91, 7.87, 6.41], [3.71, 5.01, 0.69], [6.7, 6.74, 6.29], [7.38, 3.95, 3.2], [6.48, 14.03, 7.93], [10.14, 4.55, 5.86], [14.24, 12.95, 5.88], [8.27, 1.49, 5.69], [13.78, 9.7, 4.59], [4.02, 12.02, 13.95], [5.07, 9.13, 9.03], [11.44, 14.34, 10.71], [8.88, 8.53, 3.96], [3.9, 4.71, 4.44], [10.77, 5.26, 2.12], [11.89, 8.17, 11.16], [6.09, 10.79, 5.53], [6.72, 10.7, 1.59], [11.27, 13.81, 3.97], [3.4, 12.53, 6.61], [10.68, 8.79, 7.48], [3.31, 0.32, 10.09], [12.73, 13.24, 0.03], [14.18, 7.4, 8.17], [8.79, 7.49, 13.64], [3.48, 2.0, 6.62], [1.77, 4.77, 9.63], [2.94, 8.72, 14.02], [2.63, 10.98, 10.77], [8.58, 1.66, 11.64], [5.12, 7.91, 3.04], [0.29, 6.13, 13.42], [0.53, 3.76, 2.03], [2.77, 11.11, 3.14], [13.47, 2.44, 5.3], [0.79, 1.88, 13.09], [8.88, 6.13, 9.82], [5.75, 3.16, 9.41], [6.8, 10.95, 12.43]]}}, "density": {"method": "The volume that VASP's r²SCAN+rVV10 gave after the learned potential's quench.", "known_error": "It was about 4% under the measured density in 32 chalcogenide glasses and films.", "g_per_cm3": 4.54}, "thermal_conductivity": {"method": "Calculated by the harmonic theory of Allen and Feldman, in r²SCAN+rVV10 without spin, by our plane-wave PAW DFT code. That relaxed the cell's atoms again at its volume, to 0.003 eV/Å, and found its force constants by perturbation theory, at 300 eV and Γ. They were interpolated to 4×4×4 wavevectors, with the long-ranged forces of the Born charges. A mode's diffusivity sums its couplings to the others by the heat flux, and we gave that sum's delta function a Gaussian's standard deviation of 0.39 meV, which is four spacings of the lower half of the modes. The modes have Bose–Einstein statistics, and the structure is frozen at every temperature. Anharmonicity, the long free paths of sound waves, any electrons' heat and a film's interfaces are left out.", "known_error": "It usually reads low, and it failed its check on changes. For about 35 chalcogenide glasses and films at room temperature, it gave a median of about 0.75 of the measured value, and 0.6 to 1.15 for eight in ten. Most bulk selenides read about 0.7, as did Ge₂Sb₂Te₅, the best-measured film, while one laboratory's films and two Te-rich glasses mostly read high. It followed the changes among bulk Ge–Ga–Se glasses, but among like tellurides it did worse than assuming none. Other temperatures are unchecked, and many such glasses soften or crystallise below 600 K.", "at_300_k_w_per_m_k": 0.147, "along_x_y_and_z_at_300_k_w_per_m_k": [0.16, 0.155, 0.126], "by_temperature_w_per_m_k": {"100 K": 0.133, "150 K": 0.141, "200 K": 0.144, "250 K": 0.146, "300 K": 0.147, "400 K": 0.148, "500 K": 0.148, "600 K": 0.149}}, "dielectric_response": {"method": "Perturbation theory in r²SCAN+rVV10 by our DFT code, on one shifted k-point, with the ions' part from the harmonic modes at Γ. One soft mode can dominate that part in a cell.", "known_error": "These weren't checked against measurements, and defect levels in a quenched cell's gap can inflate them. In 99 chalcogenide cells the electronic constant was a median 6% above that of a method in VASP, and the static one 9%. In this cell, the program warned that the k-points may be too few for this response.", "electronic_dielectric_constant": 9.07, "static_dielectric_constant": 15.1, "mean_born_charges_e": {"As": 0.65, "Ge": 2.34, "Sb": 2.23, "Se": -1.42}}, "run_times": ["r²SCAN+rVV10 relaxation, perturbation theory with a field and Allen–Feldman sums in our DFT code (100 atoms): 1,038 s on 16 vCPUs (AMD EPYC)."]}